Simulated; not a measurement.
{"formula": "Hf2MoRu5B2", "space_group": "P4/mbm", "property": "relaxed structure and formation energy", "method": {"name": "r²SCAN", "program": "dft", "known_error": "On alloys and other crystals with few anions or none in our tests, it missed measured formation enthalpies by 0.05 eV per atom and volumes by 1.5% on average. Its competing phases and elements may have used any of our builds. Put on one zero, their energies agreed within 0.13 meV per atom in nine of ten, but about one magnetic run in fifty ended in another state."}, "notes": ["A learned potential took the relaxation's first steps, and DFT finished it. No distortion of lower symmetry was looked for, except any that an order of spins or orbitals brings, so the crystal may be unstable against one.", "The values with spin–orbit coupling rest on a further run, with no atom moved. All the others leave it out.", "The hull is built from a list of measured and predicted phases of these elements, in the same method. Most of those were relaxed by a learned potential and then loosely by DFT, which in a few left the potential's cell as it was.", "In our tests the cohesive energies of 22 transition metals missed by 0.4 eV per atom on average, and a compound carries its elements' errors in proportion.", "The states at the Fermi level are averaged over about 0.1 eV.", "A label such as Ru1 counts that element's sites, in the structure's order.", "Our list of phases has no other structure of this formula, so none was compared."], "values": {"formation_energy_eV_per_atom": -0.625, "energy_above_hull_meV_per_atom": 0, "cohesive_energy_eV_per_atom": 6.85, "band_gap_eV": 0.0, "states_at_fermi_level_per_eV_per_atom": 0.22, "unenhanced_sommerfeld_coefficient_mJ_per_K2_per_mol_of_atoms": 0.52, "density_g_per_cm3": 12.08, "volume_Å3_per_atom": 13.46, "magnetic_order": "none", "formation_energy_with_spin_orbit_eV_per_atom": -0.627, "band_gap_with_spin_orbit_eV": 0.0, "states_at_fermi_level_with_spin_orbit_per_eV_per_atom": 0.22, "dimensions_of_bonding": 3, "is_polar": false, "nearest_neighbours_Å": {"Ru–B": 2.21, "Mo–Ru": 2.63, "Hf–B": 2.69}, "neighbours": {"Hf": "3 B (1 at 2.69 and 2 at 2.84 Å), 10 Ru (2 at 2.79, 4 at 2.85 and 4 at 2.95 Å), 2 Hf at 3.06 Å and 2 Mo at 3.46 Å", "Mo": "8 Ru at 2.63 Å, 2 Mo at 3.06 Å and 4 Hf at 3.46 Å", "Ru1": "4 B at 2.22 Å, 6 Ru (4 at 2.74 and 2 at 3.06 Å) and 4 Hf at 2.79 Å", "Ru2": "2 B at 2.21 Å (88° apart), 2 Mo at 2.63 Å, 6 Ru at 2.74 to 3.06 Å and 4 Hf (2 at 2.85 and 2 at 2.95 Å)", "B": "6 Ru (4 at 2.21 and 2 at 2.22 Å) and 3 Hf (1 at 2.69 and 2 at 2.84 Å)"}, "lowest_mixture_of_other_formulas": [{"formula": "Hf3Ru5B2", "space_group": "P4/mbm", "share_of_atoms": 0.667, "formation_energy_eV_per_atom": -0.73, "structure_is_by_analogy": true}, {"formula": "MoB", "space_group": "I4_1/amd", "share_of_atoms": 0.133, "formation_energy_eV_per_atom": -0.525, "structure_is_from": "the Materials Project"}, {"formula": "MoRu7", "space_group": "P-3m1", "share_of_atoms": 0.133, "formation_energy_eV_per_atom": -0.035, "structure_is_from": "our own calculations"}, {"formula": "MoRu3", "space_group": "P6_3/mmc", "share_of_atoms": 0.067, "formation_energy_eV_per_atom": -0.05, "structure_is_from": "the Materials Project"}], "energy_above_that_mixture_meV_per_atom": -60}, "structure": {"cell": {"a": 9.38, "c": 3.061}, "sites": [["Hf", "4g", 0.176, 0.676, 0], ["Mo", "2a", 0, 0, 0], ["Ru", "2c", 0, 0.5, 0.5], ["Ru", "8j", 0.0708, 0.2162, 0.5], ["B", "4g", 0.3787, 0.8787, 0]], "relaxed_in": "r²SCAN", "before_relaxation": {"source": "a calculated one from the Alexandria database", "space_group": "P4/mbm", "cell": {"a": 9.45, "c": 3.072}, "sites": [["Hf", "4g", 0.176, 0.676, 0], ["Mo", "2a", 0, 0, 0], ["Ru", "2c", 0, 0.5, 0.5], ["Ru", "8j", 0.071, 0.2169, 0.5], ["B", "4g", 0.3786, 0.8786, 0]]}}, "notes_on_the_results": {"notes": ["The formation energy is relative to hcp Hf, bcc Mo, hcp Ru and α-rhombohedral B.", "The relaxed crystal is itself among the listed phases, one from Alexandria.", "No lower state came from starting with parallel or opposed spins.", "Its electrons could fill whole bands, but these overlap the next by at least 0.85 eV."]}, "run_times": {"relaxation_and_ground_state": ["The learned potential PET-MAD, first guess at the structure, which DFT may not use (20 atoms): 14 s on 4 vCPUs (AMD EPYC).", "r²SCAN single point, 6 runs (20 atoms): from 14 s (112 k-points, light settings) to 60 s (112 k-points, spin-polarised, light settings) on 4 vCPUs (Intel Xeon), summing to 3.8 min.", "r²SCAN single point, 5 runs: from 12 s (20 atoms, 112 k-points, spin-polarised, light settings) to 57 s (40 atoms, 72 k-points, spin-polarised, light settings) on 16 vCPUs, summing to 2.7 min.", "r²SCAN relaxation (20 atoms, 144 k-points, 5 steps): 30 s on 16 vCPUs (Intel Xeon).", "r²SCAN single point with band energies (20 atoms, 162 k-points, bands at 114 k-points): 27 s on 16 vCPUs (Intel Xeon).", "r²SCAN single point with density of states (20 atoms, 90 k-points, 720-point k-mesh for the density of states): 19 s on 16 vCPUs (Intel Xeon).", "r²SCAN+SOC single point with density of states (20 atoms, 90 k-points, 720-point k-mesh for the density of states): 71 s on 16 vCPUs (Intel Xeon).", "Together these used 98 vCPU-minutes."]}}